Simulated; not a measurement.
{"formula": "CeNF", "space_group": "P4/nmm", "property": "phonon spectrum", "method": {"name": "harmonic phonons by finite displacements in r²SCAN", "program": "The DFT code for the forces and phonopy 4.13 for the dynamical matrices, with our own scripts for the force constants, their interpolation and the sums", "known_error": "In our tests of r²SCAN on insulators without moments, the highest optical frequency at Γ, without any longitudinal shift, was typically 1.3% from the measured one (91 crystals) and the entropy at 298 K 1.2% (62), with nine in ten within about 6 and 4%, but one soft polar mode was 30% too low. Those tests had phonopy's usual interpolation, and not this one, which hasn't been tested against measurement. It's least sure for the softest sound waves, which it can make too stiff or too soft, and so for the displacements, above all in layers, chains or molecules."}, "notes": ["The force constants are from frozen waves at 10 distinct wavevectors, on a superlattice that is at least 15 Å across.", "The LO–TO splitting is from Born charges and ε∞ found by perturbation theory with r²SCAN.", "The optical frequencies at Γ are without the shift of the longitudinal modes.", "The sums over the modes are given whether or not the crystal survives to each temperature, and leave out anharmonicity and thermal expansion.", "An instability between the calculated wavevectors could be missed, as could a weak one to a uniform strain.", "The Debye temperature is that of a Debye spectrum with the same mean frequency, and can lie far from the usual one, which rests on the sound waves.", "The remaining notes are on the crystal's structure and ground state.", "The gap in r²SCAN is typically 20 to 30% too narrow, by our tests."], "values": {"has_imaginary_modes": false, "highest_frequency_cm-1": 646, "optical_frequencies_at_gamma_cm-1": [140, 140, 148, 151, 151, 236, 246, 279, 279, 317, 317, 382, 500, 500, 573], "highest_longitudinal_frequency_at_gamma_cm-1": 612, "frequencies_at_zone_boundary_cm-1": {"Z": [55, 55, 113, 113, 137, 161, 161, 202, 253, 269, 269, 324, 324, 333, 403, 500, 500, 612], "R": [107, 107, 118, 118, 194, 194, 222, 222, 239, 239, 274, 274, 413, 413, 413, 413, 570, 570], "M": [113, 113, 121, 121, 157, 157, 213, 213, 245, 245, 281, 281, 292, 292, 387, 387, 646, 646], "X": [119, 119, 121, 121, 190, 190, 212, 212, 224, 224, 243, 243, 412, 412, 425, 425, 578, 578], "A": [121, 121, 155, 155, 158, 158, 211, 211, 273, 273, 278, 278, 297, 297, 361, 361, 644, 644]}, "dispersion_cm-1": {"(ζ, 0, 0)": {"ζ = 0": [0, 0, 0, 140, 140, 148, 151, 159, 236, 246, 279, 279, 317, 382, 499, 499, 573, 577], "ζ = 1/8*": [29, 41, 59, 138, 149, 155, 158, 165, 236, 240, 275, 277, 324, 384, 493, 493, 576, 577], "ζ = 1/4*": [60, 77, 108, 135, 169, 169, 177, 181, 226, 235, 264, 270, 346, 390, 474, 475, 576, 581], "ζ = 3/8*": [93, 103, 128, 131, 182, 186, 199, 200, 224, 227, 246, 259, 377, 403, 446, 451, 576, 581], "ζ = 1/2": [119, 119, 121, 121, 190, 190, 212, 212, 224, 224, 243, 243, 412, 412, 425, 425, 578, 578]}, "(ζ, ζ, 0)": {"ζ = 0": [0, 0, 0, 140, 140, 148, 151, 159, 236, 246, 279, 279, 317, 382, 499, 499, 573, 577], "ζ = 1/8*": [38, 39, 94, 140, 146, 155, 160, 187, 235, 236, 264, 282, 311, 384, 476, 494, 580, 588], "ζ = 1/4": [77, 79, 135, 141, 165, 184, 191, 206, 221, 228, 247, 288, 293, 389, 411, 460, 605, 611], "ζ = 3/8*": [108, 111, 123, 146, 154, 167, 204, 218, 228, 229, 281, 282, 292, 327, 389, 410, 634, 635], "ζ = 1/2": [113, 113, 121, 121, 157, 157, 213, 213, 245, 245, 281, 281, 292, 292, 387, 387, 646, 646]}, "(0, 0, ζ)": {"ζ = 0": [0, 0, 0, 140, 140, 148, 151, 151, 246, 279, 279, 317, 317, 382, 401, 499, 499, 612], "ζ = 1/8*": [19, 19, 43, 136, 136, 153, 153, 163, 242, 278, 278, 317, 317, 378, 401, 500, 500, 613], "ζ = 1/4*": [36, 36, 84, 127, 127, 156, 156, 197, 231, 276, 276, 318, 318, 365, 401, 500, 500, 614], "ζ = 3/8*": [49, 49, 118, 118, 119, 159, 159, 213, 234, 271, 271, 322, 322, 346, 402, 500, 500, 613], "ζ = 1/2": [55, 55, 113, 113, 137, 161, 161, 202, 253, 269, 269, 324, 324, 333, 403, 500, 500, 612]}}, "density_of_states": {"bin_width_cm-1": 40, "percent_of_modes": [0, 2, 9, 14, 11, 13, 13, 7, 3, 7, 4, 3, 2, 1, 5, 4, 0]}, "mean_frequency_cm-1": 277, "mean_frequency_by_element_cm-1": {"Ce": 158, "N": 439, "F": 233}, "debye_temperature_of_the_mean_frequency_K": 530, "widest_gap_cm-1": 0, "zero_point_energy_meV_per_atom": 51.4, "vibrational_free_energy_meV_per_atom": {"50 K": 51, "100 K": 49, "200 K": 38, "298 K": 18, "600 K": -84, "1000 K": -276}, "vibrational_entropy_J_per_K_mol_atoms": {"50 K": 1.4, "100 K": 6.0, "200 K": 15.9, "298 K": 23.8, "600 K": 39.6, "1000 K": 52.0}, "isochoric_heat_capacity_J_per_K_mol_atoms": {"50 K": 3.6, "100 K": 10.3, "200 K": 17.9, "298 K": 21.1, "600 K": 23.8, "1000 K": 24.5}, "isochoric_specific_heat_at_298_K_J_per_g_K": 0.365, "mean_on_site_force_constant_N_per_m": {"Ce": 250, "N": 173, "F": 67}, "rms_displacement_along_one_axis_at_298_K_Å": {"Ce": 0.063, "N": 0.078, "F": 0.103}, "rms_displacement_along_one_axis_at_0_K_Å": {"Ce": 0.03, "N": 0.056, "F": 0.065}, "rms_displacement_by_axis_at_298_K_Å": {"Ce": {"c": 0.061, "perpendicular to c": 0.063}, "N": {"c": 0.085, "perpendicular to c": 0.074}, "F": {"c": 0.092, "perpendicular to c": 0.107}}}, "structure": {"origin_choice": 2, "cell": {"a": 3.922, "c": 5.708}, "sites": [["Ce", "2c", 0.25, 0.25, 0.206], ["N", "2a", 0.75, 0.25, 0], ["F", "2b", 0.75, 0.25, 0.5]], "relaxed_in": "r²SCAN", "starting_structure": "a calculated one, made by putting other elements into a structure from the Materials Project or the Crystallography Open Database and relaxing it with the learned potential PET-OMat"}, "ground_state": {"method": "r²SCAN", "program": "dft", "energy_above_hull_meV_per_atom": 0, "magnetic_order": "none"}, "notes_on_the_results": {"notes": ["For the interpolation, each force constant, apart from the dipoles' part, which is summed by Ewald's method, is shared among its pair's periodic images, with weights that fall as the seventh power of their distance, and the shares are then adjusted to meet Born and Huang's conditions of rotational invariance and zero stress. That leaves the modes at the superlattice's own wavevectors as they were calculated.", "The zone's boundary is listed only where a wave doubles the cell. The softest mode there has 90% of its kinetic energy on Ce, and moves the atoms mostly perpendicular to c.", "The spectrum has no gap wider than 6 cm⁻¹.", "The dispersion's lines are in the reciprocal axes of the conventional cell, and run from Γ up to the wave that doubles the primitive cell. A point with * is interpolated, which is least sure for the lowest branches, and can make a real mode imaginary, or an imaginary one real. At ζ = 0 the longitudinal modes have their shift for that direction."]}, "run_times": {"this_property": ["r²SCAN single point, 19 runs: from 14 s (6 atoms, 256 k-points) to 65 s (12 atoms, 128 k-points) on 4 vCPUs (Intel Xeon), summing to 15 min.", "r²SCAN single point, 17 runs (24 atoms, 64 k-points): 13 to 42 s each on 16 vCPUs, summing to 6.8 min.", "r²SCAN DFPT permittivity and Born charges with their ground state (6 atoms, 256 k-points, 256-point k-mesh for the field's response in a reduced basis, 1,152-point k-mesh for the sum of the electric susceptibility): 4.0 min on 4 vCPUs (Intel Xeon).", "phonopy, phonon spectrum and thermal properties from given force constants (6 atoms): 2 s on 4 vCPUs (AMD EPYC).", "phonopy, phonon spectrum and thermal properties from given force constants (6 atoms): 5 s on 1 vCPU (Intel Xeon).", "phonopy, phonon density of states from given force constants (6 atoms): 1 s on 1 vCPU (Intel Xeon).", "phonopy, phonon dispersion from given force constants (6 atoms): 1 s on 1 vCPU (Intel Xeon).", "Together these used 3.1 vCPU-hours."]}}